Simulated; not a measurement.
{"formula": "Na2TiVO5", "space_group": "Cmc2_1", "property": "band gap", "method": {"name": "HSE06, without phonons or spin–orbit coupling", "program": "dft", "known_error": "In our tests on seven magnetic oxides of Ti or V, HSE06's gap was 0.9 to 2.2 eV wider than the measured one."}, "notes": ["The least direct gap is taken within one spin.", "HSE06's band edges were sought on its k-mesh, at points where the ground state's bands lie at or near their edges, and where its own levels pointed to a narrower gap. So a place that symmetry doesn't fix is usually taken from those bands, and is only rough.", "Excitations within a partly filled d shell can absorb light far below this gap.", "Coordinates of k are in the reciprocal axes of the conventional cell.", "The remaining notes are on the crystal's structure and ground state.", "r²SCAN+U can choose the wrong magnetic order, or give one to a crystal that really has none.", "A U can give moments to a compound with one d electron that really has none, as it does the metal SrVO₃, and VO₂, whose ions really pair."], "caution": "The crystal's structure or ground state is in some doubt; see the notes after the results.", "structure": {"cell": {"a": 3.073, "b": 12.229, "c": 11.255}, "sites": [["Na", "4a", 0, 0.0795, 0], ["Na", "4a", 0, 0.1609, 0.3752], ["Ti", "4a", 0, 0.234, 0.6355], ["V", "4a", 0, 0.4682, 0.2292], ["O", "4a", 0, 0.0586, 0.6389], ["O", "4a", 0, 0.2677, 0.0251], ["O", "4a", 0, 0.3075, 0.2481], ["O", "4a", 0, 0.3779, 0.6686], ["O", "4a", 0, 0.4959, 0.8726]], "relaxed_in": "r²SCAN+U (U = 1.4 eV on Ti and 1 eV on V)", "starting_structure": "a calculated one from the Alexandria database"}, "values": {"band_gap_eV": 3.25, "gap_type": "indirect", "valence_top_at": "near k = (0.47, 0, 0)", "conduction_bottom_at": "near k = (0.4, 1, 0)", "least_direct_gap_eV": 3.32, "least_direct_gap_at": "near k = (0.53, 0, 0)", "sizes_of_the_largest_moments_within_atomic_spheres_μB": {"V": 0.71}}, "ground_state": {"method": "r²SCAN+U", "program": "dft", "energy_above_hull_meV_per_atom": 45, "band_gap_eV": 1.72, "magnetic_order": "ferromagnetic", "kind_of_order_is_decided_in_this_method": false}, "notes_on_the_results": {"notes": ["At their nearest, the two edges' k-points lie 0.26 Å⁻¹ apart.", "Both edges belong to the majority spin.", "The remaining notes are on the crystal's structure and ground state.", "The magnetic order is undecided, since the lowest states are too close to rank with confidence."]}, "run_times": {"this_property": ["HSE06 single point with band energies (18 atoms, 40 k-points, bands at 5 k-points, spin-polarised): 97 s on 16 vCPUs (Intel Xeon)."]}}